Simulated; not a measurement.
{"formula": "K2GeAs2", "space_group": "Ibam", "property": "point defect", "of": {"defect": "Ni on Ge's site"}, "method": {"name": "HSE06 supercell at one k-point, with the atoms held where r²SCAN+rVV10 left them after a search in PBEsol, and corrected for its size", "program": "VASP 6.6.1, with our DFT code for the band gap and the permittivities, and pydefect 0.10.1 for the correction", "known_error": "Twelve levels of V to Ni in five semiconductors, none an oxide or halide, lay 0.2 eV too near the valence band on average and up to 0.75."}, "notes": ["Charges from +2 to −4 were calculated, in a supercell of 50 atoms whose images lie 12.3 Å apart. There, at one mean-value k-point, away from Γ, VASP relaxed 36 defect structures with PBEsol, and then, with r²SCAN+rVV10, the best at each charge that the defect held. A relaxation stops, often at its first step in the second functional, once it is predicted to gain under 4 meV more in the first or 8 meV in the second, and that gain is counted. One that runs out of steps may have up to 50 meV left. The size correction (after Kumagai and Oba) uses a static permittivity of 7.2 to 16.5 by axis.", "VASP then ran HSE06 on four of the defect's structures and on the perfect cell, with the atoms held. Those are the states that were stable in r²SCAN or might become so, with any other spin that lay lowest in PBEsol but that neither of the two could hold, and the hybrid hasn't tested any other charge. The valence-band top is the perfect cell's highest level, moved by r²SCAN's step from its k-point to the true top, and the gap of 1.6 eV is HSE06's by our DFT code.", "Where Ni has a partly filled d or f shell, its levels are less sure, since its structures and spins come from semilocal functionals, and a hybrid too can misplace such a shell.", "Only the nearest neighbours are listed, so longer bonds may be left out."], "caution": "The crystal's structure or ground state is in some doubt; see the notes after the results.", "structure": {"cell": {"a": 6.957, "b": 13.291, "c": 6.528}, "sites": [["K", "8j", 0.1662, 0.3575, 0], ["Ge", "4a", 0, 0, 0.25], ["As", "8j", 0.1736, 0.1039, 0]], "relaxed_in": "r²SCAN+rVV10", "starting_structure": "a measured one from the Crystallography Open Database"}, "values": {"host_band_gap_eV": 1.57, "stable_charges": [0, -1, -2], "transition_levels": [{"charges": "0/-1", "above_valence_band_eV": 0.89, "below_conduction_band_eV": 0.68}, {"charges": "-1/-2", "above_valence_band_eV": 1.23, "below_conduction_band_eV": 0.34}]}, "ground_state": {"method": "r²SCAN+rVV10", "program": "our DFT code", "energy_above_hull_meV_per_atom": 0, "magnetic_order": "none"}, "notes_on_the_results": {"notes": ["As the Fermi level rises through the gap, the defect's charge goes from 0 to −1, then −2. (0/−1) lies 0.89 eV above the valence-band top and 0.68 eV below the conduction-band bottom. (−1/−2) lies 1.23 eV above the valence-band top and 0.34 eV below the conduction-band bottom. No positive state was found to be stable in the gap (though the crossing (+1/0) lies only 0.05 eV inside the valence band).", "Counting from the valence-band top, the study from r²SCAN+rVV10's energies, in the same gap, has (+1/0) at 0.05 eV; (0/−1) at 0.97 eV; (−1/−2) at 1.46 eV.", "At a charge of −2, with two unpaired electrons and 81% of the atoms' spin on one Ni, it has 4 As at 2.45 to 2.48 Å, where Ge had 4 As at 2.46 Å. At a charge of −1, with one unpaired electron and 91% of the atoms' spin on one Ni, it has 4 As at 2.35 Å, where Ge had 4 As at 2.46 Å. At a charge of 0, it has 4 As at 2.29 Å, where Ge had 4 As at 2.46 Å.", "The remaining notes are on the crystal's structure and ground state.", "At its size, the gap in r²SCAN+rVV10 is typically 20 to 40% too narrow, by our tests, and can be under half the real one."]}, "run_times": {"this_property": ["Our DFT code, r²SCAN single point, 2 runs (10 atoms): 6 s (32 k-points) and 16 s (128 k-points) on 4 vCPUs (AMD EPYC).", "Our DFT code, r²SCAN single point with band energies, 3 runs (10 atoms, 32 k-points): from 12 s (bands at 17 k-points) to 22 s (bands at 61 k-points) on 4 vCPUs (AMD EPYC), summing to 46 s.", "Our DFT code, HSE06 single point with band energies (10 atoms, 48 k-points, bands at 2 k-points): 22 min on 16 vCPUs (Intel Xeon).", "Our DFT code, r²SCAN single point with band energies (10 atoms, 75 k-points, bands at 4 k-points): 14 s on 4 vCPUs (Intel Xeon).", "Our DFT code, r²SCAN DFPT Γ-point phonons, permittivity and Born charges with their ground state (10 atoms, 75 k-points, further k-points of its own for the field's response): 53 s on 16 vCPUs (Intel Xeon).", "pydefect, finite-size charge corrections, 43 runs: 1 to 3 s each on 4 vCPUs, summing to 89 s.", "Its runs, timed or not, include those on the perfect crystal, and the semilocal search for the defect's structures."]}}